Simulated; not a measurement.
{"formula": "Rb3NpSn2Te6", "space_group": "C2/m", "property": "Bader charges", "method": {"name": "r²SCAN+rVV10, with Bader's analysis of the density", "program": "our DFT code", "known_error": "In our tests on over 100 crystals, our DFT code's and VASP's mean charges of an element differed by 0.01 e in the median, and by about 0.3 e at most, in perchlorates, where our DFT code's match a calculation with all the electrons."}, "notes": ["A Bader charge is not an oxidation state: in a salt it's usually smaller, and in an alloy it also counts how the atoms share the space.", "Our own script averages the atoms' charges, and gives any maximum of the density on a bond between two like atoms of a non-metal or metalloid to those atoms.", "Electrons between the atoms, as in an electride, count as an atom's unless the density has a maximum there.", "The values leave out spin–orbit coupling.", "The remaining notes are on the crystal's structure and ground state.", "A partly filled 5f shell has several states in r²SCAN, and a calculation can end in one that is up to 0.1 eV per atom above the lowest, with another gap and another ranking of the magnetic orders. In our tests, r²SCAN's volumes for metals with moments on uranium, plutonium or americium ran from 6% too small to 15% too large.", "The ground state's moments on neptunium are the spins alone, without the orbital moments that spin–orbit coupling brings. The real moments on neptunium, and their order, may be quite different, and in many such metals they vanish.", "r²SCAN+rVV10 can give a metal moments that are too large, or that the real one lacks, and can choose the wrong order."], "caution": "The crystal's structure or ground state is in some doubt; see the notes after the results.", "structure": {"cell": {"a": 7.891, "b": 13.677, "c": 8.757, "beta": 107.48}, "sites": [["Rb", "2a", 0, 0, 0], ["Rb", "4g", 0, 0.3295, 0], ["Np", "2d", 0, 0.5, 0.5], ["Sn", "4h", 0, 0.166, 0.5], ["Te", "4i", 0.2406, 0, 0.6993], ["Te", "8j", 0.2287, 0.337, 0.6979]], "relaxed_in": "r²SCAN+rVV10", "starting_structure": "a calculated one from the Alexandria database"}, "values": {"mean_charges_e": {"Rb": 0.77, "Np": 1.69, "Sn": 0.8, "Te": -0.93}, "mean_basin_volumes_Å3": {"Rb": 30.3, "Np": 22.7, "Sn": 25.0, "Te": 47.8}}, "ground_state": {"method": "r²SCAN+rVV10", "program": "our DFT code", "energy_above_hull_meV_per_atom": 51, "magnetic_order": "antiferromagnetic"}, "notes_on_the_results": {"notes": ["The remaining notes are on the crystal's structure and ground state.", "The ground state's Fermi level lies about 0.3 eV below a gap of about 0.3 eV, with 2 holes between them for every 24 atoms. DFT can miss strong correlation in the 5f bands of neptunium, so the real states at the Fermi level may be quite different."]}, "run_times": {"this_property": ["Our DFT code, r²SCAN+rVV10 single point with Bader charges (24 atoms, 120 k-points, spin-polarised): 9.2 min on 16 vCPUs (Intel Xeon)."]}}